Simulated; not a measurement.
{"formula": "Rb2AgH3", "space_group": "Fmmm", "property": "relaxed structure and formation energy", "method": {"name": "r²SCAN+rVV10", "program": "dft"}, "notes": ["A learned potential took the relaxation's first steps, and DFT finished it. No distortion of lower symmetry was looked for, except any that an order of spins or orbitals brings, so the crystal may be unstable against one.", "The hull is built from a list of measured and predicted phases of these elements, in the same method. Most of those were relaxed by a learned potential and then loosely by DFT, which in a few left the potential's cell as it was.", "In our tests the cohesive energies of 22 transition metals missed by 0.4 eV per atom on average, and a compound carries its elements' errors in proportion.", "The formation energy leaves out zero-point energy, which matters with so much hydrogen.", "A label such as Rb1 counts that element's sites, in the structure's order.", "The formation energy is relative to bcc Rb, fcc Ag and H₂ molecules.", "Our list of phases has no other structure of this formula, so none was compared.", "The gap in r²SCAN+rVV10 is typically 20 to 30% too narrow, by our tests."], "values": {"formation_energy_eV_per_atom": -0.129, "energy_above_hull_meV_per_atom": 57, "cohesive_energy_eV_per_atom": 2.1, "band_gap_eV": 1.62, "gap_is_direct": false, "least_direct_gap_eV": 2.03, "density_g_per_cm3": 3.03, "volume_Å3_per_atom": 25.78, "magnetic_order": "none", "dimensions_of_bonding": 3, "is_polar": false, "nearest_neighbours_Å": {"Ag–H": 1.73, "Rb–H": 2.87}, "neighbours": {"Rb1": "4 H at 2.89 Å [RbH₄ tetrahedron, angles 94 to 118°]", "Rb2": "6 H (2 at 2.87 and 4 at 3.00 Å)", "Ag": "3 H (1 at 1.73 and 2 at 1.82 Å) [AgH₃ trigonal plane]", "H1": "1 Ag at 1.73 Å and 2 Rb at 2.87 Å", "H2": "1 Ag at 1.82 Å and 4 Rb (2 at 2.89 and 2 at 3.00 Å)"}, "shortest_distances_of_other_pairs_Å": {"Rb–Ag": 3.49, "Rb–Rb": 3.75}, "lowest_mixture_of_other_formulas": [{"formula": "RbH", "space_group": "Fm-3m", "share_of_atoms": 0.667, "formation_energy_eV_per_atom": -0.279, "structure_is_from": "the Materials Project"}, {"formula": "H2", "space_group": "I4/mmm", "share_of_atoms": 0.167, "formation_energy_eV_per_atom": -0.004, "structure_is_from": "the Materials Project"}, {"formula": "Ag", "share_of_atoms": 0.167}], "energy_above_that_mixture_meV_per_atom": 57}, "structure": {"cell": {"a": 7.921, "b": 11.763, "c": 13.28}, "sites": [["Rb", "8f", 0.25, 0.25, 0.25], ["Rb", "8g", 0.2368, 0, 0], ["Ag", "8i", 0, 0, 0.2214], ["H", "8i", 0, 0, 0.3517], ["H", "16m", 0, 0.1226, 0.1383]], "relaxed_in": "r²SCAN+rVV10", "before_relaxation": {"source": "a calculated one from the Alexandria database", "space_group": "Fmmm", "cell": {"a": 8.049, "b": 11.993, "c": 13.241}, "sites": [["Rb", "8f", 0.25, 0.25, 0.25], ["Rb", "8g", 0.2361, 0, 0], ["Ag", "8i", 0, 0, 0.2238], ["H", "8i", 0, 0, 0.3561], ["H", "16m", 0, 0.1221, 0.1408]]}}, "notes_on_the_results": {"notes": ["The relaxed crystal is itself among the listed phases, one from Alexandria.", "No moments survive from a start with parallel spins.", "The band gap is indirect, from Γ to the zone-boundary point k = (0, 1, 1). The least direct gap lies at the zone-boundary point k = (0, 1, 1). Here k is in the reciprocal axes of the conventional cell."], "on_the_method": {"known_error": "On compounds with a large volume per atom in our tests, it missed measured formation enthalpies by 0.06 eV per atom and volumes by 1.7% on average. Its competing phases and elements may have used any of our builds. Put on one zero, their energies agreed within 0.13 meV per atom in nine of ten, but about one magnetic run in fifty ended in another state."}}, "run_times": {"relaxation_and_ground_state": ["The learned potential PET-MAD, first guess at the structure, which DFT may not use (12 atoms): 18 s on 4 vCPUs (Intel Xeon).", "r²SCAN+rVV10 single point (12 atoms, 32 k-points, spin-polarised): 23 s on 4 vCPUs (Intel Xeon).", "r²SCAN+rVV10 single point (12 atoms, 189 k-points): 10 s on 16 vCPUs (Intel Xeon).", "r²SCAN+rVV10 relaxation (12 atoms, 32 k-points, 6 steps): 26 s on 4 vCPUs (Intel Xeon).", "r²SCAN+rVV10 single point with band energies (12 atoms, 32 k-points, bands at 51 k-points): 6 s on 16 vCPUs (Intel Xeon).", "r²SCAN+rVV10 single point with band energies (12 atoms, 32 k-points, bands at 8 k-points): 14 s on 4 vCPUs (Intel Xeon).", "Together these used 9.7 vCPU-minutes."]}}